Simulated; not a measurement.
{"formula": "Nd2Ti2O5S2", "space_group": "I4/mmm", "property": "point defect", "of": {"defect": "N on S's site"}, "method": {"name": "HSE06 supercell at one k-point, with the atoms held where r²SCAN left them after a search in PBEsol, and corrected for its size", "program": "VASP 6.6.1, with our DFT code for the band gap and the permittivities, and pydefect 0.10.1 for the correction", "known_error": "Only two deep acceptors' levels were checked, which were 0.06 and 0.13 eV deeper than measured; it binds localised holes less deeply than our study in r²SCAN, by up to 2 eV in the widest gaps."}, "notes": ["Charges from +1 to −1 were calculated, in a supercell of 99 atoms whose images lie 11.5 Å apart. There, at one mean-value k-point, away from Γ, VASP relaxed ten defect structures with PBEsol, and then, with r²SCAN, the best at each charge that the defect held. A relaxation stops, often at its first step in the second functional, once it is predicted to gain under 4 meV more in the first or 8 meV in the second, and that gain is counted. One that runs out of steps may have up to 50 meV left. The size correction (after Kumagai and Oba) uses a static permittivity of 24 to 117 by axis.", "Only the nearest neighbours are listed, so longer bonds may be left out.", "The remaining notes are on the crystal's structure and ground state.", "Nd is calculated as trivalent, with its 4f electrons held in the core, so their moment and levels are left out. Its PAW file is pslibrary's, regenerated with an added f projector that was set by agreement with VASP.", "The gap in r²SCAN is typically 20 to 30% too narrow, by our tests."], "caution": "Some of these results are doubtful; see the notes after them.", "structure": {"cell": {"a": 3.847, "c": 23.306}, "sites": [["Nd", "4e", 0, 0, 0.3349], ["Ti", "4e", 0, 0, 0.0769], ["O", "2a", 0, 0, 0], ["O", "8g", 0, 0.5, 0.0958], ["S", "4e", 0, 0, 0.2032]], "relaxed_in": "r²SCAN", "starting_structure": "a measured one from the Crystallography Open Database"}, "values": {"host_band_gap_eV": 2.03, "stable_charges": [0, -1], "further_charges_may_be_stable": true, "transition_levels": [{"charges": "0/-1", "above_valence_band_eV": 0.17, "below_conduction_band_eV": 1.85}]}, "ground_state": {"method": "r²SCAN", "program": "our DFT code", "energy_above_hull_meV_per_atom": 0, "magnetic_order_without_4f_moments": "none"}, "notes_on_the_results": {"notes": ["VASP then ran HSE06 on two of the defect's structures and on the perfect cell, with the atoms held. Those are the states that were stable in r²SCAN or might become so, and the hybrid hasn't tested any other charge. The valence-band top is the perfect cell's highest level, moved by r²SCAN's step from its k-point to the true top, and the gap of 2.0 eV is HSE06's by our DFT code. The 4f electrons of Nd are held in the core, so any band edge, level or trapping that they would bring is left out.", "As the Fermi level rises through the gap, the defect's charge goes from 0 to −1. (0/−1) lies 0.17 eV above the valence-band top and 1.85 eV below the conduction-band bottom. No positive state was found to be stable in the gap (but no starting structure put a second hole into the first one's distortion).", "Counting from the valence-band top, the study from r²SCAN's energies, in the same gap, has (0/−1) at 0.21 eV. That study's energy at a charge of 0 isn't plain r²SCAN's, whose self-interaction tends to spread a carrier. The trapped hole's energy is taken from its orbital, as calculated in the same structure without that carrier.", "At a charge of −1, it has 1 Ti at 1.87 Å, 4 Nd at 2.65 Å and 4 O at 2.69 Å, where S had 5 Nd at 2.86 to 3.07 Å, 1 Ti at 2.94 Å, 4 O at 3.16 Å and 4 S at 3.49 Å (of which 1 Nd is now 3.90 Å away and 4 S are now 3.94 Å away), and lies 0.8 Å off the site. At a charge of 0, with one unpaired electron and 73% of the atoms' spin on one N, it has 1 Ti at 2.08 Å, 4 O at 2.54 to 2.73 Å and 4 Nd at 2.61 to 2.74 Å, where S had 5 Nd at 2.86 to 3.07 Å, 1 Ti at 2.94 Å, 4 O at 3.16 Å and 4 S at 3.49 Å (of which 1 Nd is now 3.87 Å away and 4 S are now 3.88 to 3.92 Å away), and lies 0.7 Å off the site.", "At a charge of −1, HSE06 leaves a force of 0.8 eV/Å, net of any in the perfect cell, on an atom, so that state might gain up to some tenths of an eV by relaxing."]}, "run_times": {"this_property": ["Our DFT code, r²SCAN single point (11 atoms, 49 k-points): 8 s on 4 vCPUs (Intel Xeon).", "Our DFT code, HSE06 single point with band energies (11 atoms, 147 k-points, bands at 2 k-points): 2.1 min on 16 vCPUs (Intel Xeon).", "Our DFT code, r²SCAN single point with band energies (11 atoms, 144 k-points, bands at 4 k-points): 9 s on 4 vCPUs (Intel Xeon).", "Our DFT code, r²SCAN DFPT Γ-point phonons, permittivity and Born charges with their ground state (11 atoms, 128 k-points, 512-point k-mesh for the field's response in a reduced basis, 1,536-point k-mesh for the sum of the electric susceptibility): 11 min on 16 vCPUs (AMD EPYC).", "pydefect, finite-size charge corrections, 21 runs: 2 to 4 s each on 4 vCPUs, summing to 53 s.", "Its runs, timed or not, include those on the perfect crystal, and the semilocal search for the defect's structures."]}}